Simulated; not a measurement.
{"formula": "Tl3Pm2HoSe6", "space_group": "C2/m", "property": "band gap", "method": {"name": "HSE06, without phonons or spin–orbit coupling, but for the values that name the coupling", "program": "our DFT code", "known_error": "In our tests on six semiconductors with 4f electrons in the core, HSE06's gap was narrower than the measured one, mostly an edge of absorption, by 0.35 eV on average and by up to 0.6."}, "notes": ["Real 4f levels can lie within the gap, and absorb light below it.", "Coordinates of k are in the reciprocal axes of the conventional cell.", "The remaining notes are on the crystal's structure and ground state.", "Pm and Ho are calculated as trivalent, with their 4f electrons held in the core, so those moments and levels are left out. Their PAW files are pslibrary's, regenerated with an added f projector that was set by agreement with VASP.", "The ground state's values with spin–orbit coupling are our DFT code's without it, plus the changes that VASP finds in r²SCAN, since our DFT code can't add it with our PAW files that hold 4f electrons in the core."], "values": {"band_gap_eV": 1.67, "gap_type": "indirect", "valence_top_at": "zone-boundary point k = (0, 0, 0.5)", "conduction_bottom_at": "zone-boundary point k = (0.5, 0.5, −0.5)", "least_direct_gap_eV": 2.24, "least_direct_gap_at": "zone-boundary point k = (0, 0, 0.5)", "band_gap_with_spin_orbit_eV": 1.63, "least_direct_gap_with_spin_orbit_eV": 2.07}, "structure": {"cell": {"a": 7.277, "b": 12.599, "c": 8.053, "beta": 107.52}, "sites": [["Tl", "2a", 0, 0, 0], ["Tl", "4g", 0, 0.3314, 0], ["Pm", "4h", 0, 0.1665, 0.5], ["Ho", "2d", 0, 0.5, 0.5], ["Se", "4i", 0.2452, 0, 0.7111], ["Se", "8j", 0.232, 0.3375, 0.7087]], "relaxed_in": "r²SCAN+rVV10", "starting_structure": "a calculated one from the Alexandria database"}, "ground_state": {"method": "r²SCAN+rVV10", "program": "our DFT code", "energy_above_hull_meV_per_atom": 2, "band_gap_eV": 1.37, "band_gap_with_spin_orbit_eV": 1.33, "magnetic_order_without_4f_moments": "none"}, "notes_on_the_results": {"notes": ["The gap with spin–orbit coupling is HSE06's, less the 0.04 eV that the coupling takes from the gap in VASP's r²SCAN on this structure. That is only an estimate. The least direct gap with it is estimated in the same way. The coupling can't be added in our DFT code, since our PAW files with 4f electrons in the core are only scalar-relativistic."]}, "run_times": {"this_property": ["Our DFT code, HSE06 single point with band energies (12 atoms, 45 k-points, bands at 7 k-points): 6.5 min on 16 vCPUs (Intel Xeon)."]}}